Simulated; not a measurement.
{"formula": "C7H10FO7PS", "space_group": "P-1", "property": "band gap", "method": {"name": "HSE06, without phonons or spin–orbit coupling, but for the values that name the coupling", "program": "dft", "known_error": "In our tests on crystals of molecules or rare-gas atoms, HSE06's gap was 2 to 4.6 eV narrower than our G₀W₀'s and 3.8 narrower than one measured band gap, though 0.3 above one edge of absorption."}, "notes": ["Coordinates of k are in the reciprocal axes of the conventional cell."], "structure": {"cell": {"a": 7.805, "b": 8.429, "c": 8.848, "alpha": 96.19, "beta": 105.75, "gamma": 110.44}, "sites": [["C", "2i", 0.0021, 0.3665, 0.1571], ["C", "2i", 0.0564, 0.5332, 0.2503], ["C", "2i", 0.081, 0.3988, 0.7437], ["C", "2i", 0.1437, 0.2845, 0.1493], ["C", "2i", 0.1944, 0.7305, 0.9256], ["C", "2i", 0.2761, 0.496, 0.8265], ["C", "2i", 0.3282, 0.6613, 0.9132], ["H", "2i", 0.0368, 0.27, 0.673], ["H", "2i", 0.1086, 0.212, 0.027], ["H", "2i", 0.2173, 1.0057, 0.7394], ["H", "2i", 0.2442, 0.8604, 0.9979], ["H", "2i", 0.261, 0.3576, 0.479], ["H", "2i", 0.2931, 0.379, 0.1864], ["H", "2i", 0.2967, 0.9727, 0.3249], ["H", "2i", 0.3255, 0.9288, 0.617], ["H", "2i", 0.3845, 0.4453, 0.8205], ["H", "2i", 0.4358, 0.1274, 0.7224], ["P", "2i", 0.1308, 0.1317, 0.2763], ["O", "2i", 0.065, 0.0149, 0.7732], ["O", "2i", 0.1813, 0.2304, 0.4532], ["O", "2i", 0.2892, 0.0635, 0.2628], ["O", "2i", 0.3035, 0.8314, 0.4374], ["O", "2i", 0.3491, 0.5721, 0.5004], ["O", "2i", 0.3502, 0.006, 0.7203], ["O", "2i", 0.421, 0.6794, 0.2699], ["S", "2i", 0.2993, 0.6598, 0.3727], ["F", "2i", 0.4826, 0.2403, 0.0111]], "relaxed_in": "r²SCAN+rVV10", "starting_structure": "a measured one from the Crystallography Open Database"}, "values": {"band_gap_eV": 5.43, "gap_type": "direct", "valence_top_at": "zone-boundary point k = (0.5, 0, 0)", "conduction_bottom_at": "zone-boundary point k = (0.5, 0, 0)", "least_direct_gap_eV": 5.43, "band_gap_with_spin_orbit_eV": 5.43}, "ground_state": {"method": "r²SCAN+rVV10", "program": "dft", "energy_above_hull_meV_per_atom": 188, "band_gap_eV": 4.6, "magnetic_order": "none"}, "notes_on_the_results": {"notes": ["The valence bands are as high at Γ, to within 0.01 eV.", "Spin–orbit coupling doesn't change the gap in r²SCAN on this structure, and so is taken not to change HSE06's.", "The remaining notes are on the crystal's structure and ground state.", "Its volume ends 7% smaller than in the measured structure from which it began. The calculation leaves out thermal and zero-point expansion."]}, "run_times": {"this_property": ["HSE06 single point with band energies (54 atoms, 12 k-points, bands at 7 k-points): 56 s on 16 vCPUs (Intel Xeon).", "r²SCAN single point, 2 runs (54 atoms): 5 s (3×3×3 k-mesh) and 37 s (80 k-points) on 16 vCPUs.", "r²SCAN single point with band energies, 2 runs (54 atoms, 3×3×3 k-mesh): 37 s (bands at 46 k-points) and 50 s (bands at 85 k-points) on 16 vCPUs (Intel Xeon).", "r²SCAN+SOC single point with band energies (54 atoms, 3×3×3 k-mesh, with a search for the band edges over many further k-points): 61 s on 16 vCPUs (Intel Xeon).", "Together these used 66 vCPU-minutes.", "Of these, the runs added for a study of the band edges with spin–orbit coupling (methods run: r²SCAN, r²SCAN+SOC) used 51 vCPU-minutes.", "A calculation may also rest on runs that weren't added for it."]}}